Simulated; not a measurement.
{"material": "amorphous Si₅₆Zr₂₂Ge₁₃Al₉ oxide", "family": "silicate glasses and oxynitrides", "design": {"base": "Si", "second": "Al", "second_percent": 9, "third": "Ge", "third_percent": 13, "fourth": "Zr", "fourth_percent": 22, "nitrogen": 0}, "nominal_atomic_percent": {"Al": 3.05, "Ge": 4.4, "O": 66.16, "Si": 18.95, "Zr": 7.45}, "method": "One cell of this glass, which learned potentials quenched from the melt and DFT then relaxed. One cell's values scatter about the glass's. Springs kept the hot anions from pairing. So fast a quench leaves more disorder than a real glass has, and the composition may really crystallise or unmix. VASP then calculated the cells in r²SCAN+rVV10 at one k-point, without spin. A cell counts as relaxed if no force is over 0.15 eV/Å. A learned potential proposes how the ions follow a strain or a field, and directions in which it slides are pinned. That can leave one cell's modulus a fifth too high. The moduli are Voigt's averages, an upper bound. Neighbours are counted within 1.32 times the cation's usual distance to its three nearest anions, and their means are over the cations. The mean bond length averages each kind of bond's median. The formation energy is from the elements' crystals and molecules, whose runs had their own cutoff and k-meshes, with no correction. The electrons' responses are plain r²SCAN's. The spectrum is of independent electrons on a finer mesh, with the empty bands raised by HSE06's shift. Tauc's line is fitted where α is 30,000 to 200,000 per cm, and no gap is given where it ends well below the cells' lowest transitions. The index is at 633 nm, from ε∞ in a finite field, with that spectrum's dispersion.", "check_against_measurements": {"summary": "Against measurements on dense films and bulk glasses of oxides and oxynitrides, this method's mean error, and its root-mean-square error in a change, were: density 1% low and 5% (45 cases); Young's modulus 18% low and 21% (29 cases); index 1% high and 3% (34 cases); dielectric constant κ 3% low and 37% (76 cases); Tauc gap 13% low and 23% (31 cases, and 1 with no value). Over amorphous materials of all sorts, they were 1% high and 2% for 50 bond lengths, and 1% high and 13% for 53 coordination numbers. No formation energy or thermal conductivity was compared.", "properties": {"density": {"bar": "met", "least_change_taken_as_resolved": "12%"}, "Young's modulus": {"bar": "missed, with an error in a change of 21% (23% among films), against a bar of 11% and 64% for predicting no change", "least_change_taken_as_resolved": "26%"}, "refractive index": {"bar": "missed, with an error in a change of 4.1% among films, against a bar of 3.5% and 19% for predicting no change", "least_change_taken_as_resolved": "7%"}, "dielectric constant κ": {"bar": "missed, with an error in a change of 37% (45% among films), against a bar of 15% and 90% for predicting no change", "least_change_taken_as_resolved": "45%"}, "Tauc gap": {"bar": "missed, with an error in a change of 23%, against a bar of 9% and 39% for predicting no change", "least_change_taken_as_resolved": "26%"}, "mean bond length": {"bar": "missed, with an error in a change of 2.7% among films, against a bar of 2% and 22% for predicting no change", "least_change_taken_as_resolved": "4%"}, "mean coordination number": {"bar": "missed, with an error in a change of 13% (15% among films), against a bar of 10% and 69% for predicting no change", "least_change_taken_as_resolved": "17%"}}}, "atoms_in_the_cell": {"Al": 2, "Ge": 5, "O": 67, "Si": 19, "Zr": 8}, "density_g_per_cm3": 3.307, "youngs_modulus_gpa": 81.896, "mean_coordination": 4.5, "mean_bond_length_angstrom": 1.816, "formation_energy_ev_per_atom": -2.924, "static_dielectric_constant": 7.326, "refractive_index": 1.678, "tauc_gap_ev": 5.729, "bulk_modulus_gpa": 43.065, "shear_modulus_gpa": 34.612, "electronic_dielectric_constant": 2.762, "hse06_gap_between_levels_at_gamma_ev": 5.486, "failures": [], "structure_from_the_learned_potential": {"cubic_cell_side_angstrom": 11.149, "positions_angstrom": {"Al": [[5.085, 3.696, 3.912], [0.689, 3.982, 4.387]], "Ge": [[4.138, 11.119, 6.266], [5.845, 9.008, 4.452], [1.905, 6.063, 7.771], [8.984, 5.524, 0.239], [6.703, 5.503, 2.357]], "O": [[9.08, 0.617, 4.575], [5.127, 5.828, 1.628], [3.185, 9.119, 9.612], [9.007, 6.758, 5.831], [4.159, 5.175, 4.097], [6.6, 5.19, 9.176], [6.871, 5.413, 6.52], [7.371, 9.357, 3.62], [6.939, 0.901, 8.914], [0.003, 2.793, 7.748], [2.244, 7.151, 2.814], [1.185, 10.875, 0.99], [0.723, 6.115, 0.687], [8.746, 4.165, 7.974], [3.481, 8.523, 0.997], [10.557, 1.792, 0.68], [0.004, 8.133, 5.618], [2.482, 7.652, 7.351], [5.528, 9.477, 10.916], [4.08, 9.657, 7.21], [2.972, 2.125, 0.227], [7.896, 9.062, 9.76], [10.588, 0.104, 8.279], [7.964, 2.531, 0.589], [0.276, 0.236, 3.314], [3.161, 5.167, 0.237], [6.682, 4.076, 3.294], [9.768, 4.154, 10.696], [5.011, 10.517, 4.867], [0.283, 5.91, 7.039], [7.725, 7.345, 7.945], [1.566, 6.273, 9.461], [4.626, 8.295, 3.395], [2.738, 1.073, 2.62], [9.552, 5.552, 1.864], [9.29, 2.01, 9.51], [6.84, 0.784, 6.17], [4.095, 3.24, 2.42], [3.182, 4.929, 7.552], [8.755, 10.305, 6.843], [7.418, 6.848, 3.165], [10.15, 10.617, 10.696], [1.901, 3.563, 5.544], [6.339, 3.119, 7.575], [10.008, 8.568, 8.441], [4.796, 2.729, 5.28], [7.259, 5.358, 0.619], [9.778, 8.049, 2.788], [5.336, 3.221, 10.519], [7.684, 8.547, 1.168], [1.536, 10.036, 7.745], [9.177, 6.787, 10.224], [10.796, 2.609, 4.357], [2.623, 2.321, 8.571], [10.977, 5.639, 4.525], [4.754, 7.103, 10.172], [1.291, 4.604, 2.843], [5.108, 1.074, 1.284], [2.337, 9.713, 3.089], [8.891, 1.783, 6.987], [7.589, 11.032, 0.01], [4.747, 1.141, 7.477], [0.092, 0.333, 5.876], [1.259, 3.815, 10.343], [1.049, 1.141, 9.961], [6.43, 7.925, 5.716], [2.665, 0.936, 6.172]], "Si": [[7.132, 4.506, 7.847], [7.112, 9.503, 0.02], [2.825, 9.062, 8.033], [10.674, 1.036, 4.492], [2.072, 2.453, 10.101], [6.312, 1.514, 7.53], [1.634, 11.053, 2.534], [8.425, 0.537, 6.039], [10.629, 6.61, 5.803], [7.49, 6.908, 6.402], [9.592, 2.794, 8.026], [0.135, 0.465, 0.035], [8.173, 8.233, 2.71], [1.656, 5.349, 10.766], [9.408, 2.633, 11.065], [4.222, 8.506, 10.706], [8.741, 7.807, 9.076], [3.215, 8.453, 2.592], [3.746, 1.865, 1.632]], "Zr": [[0.027, 6.477, 2.526], [3.177, 5.277, 2.465], [5.289, 5.243, 10.716], [10.782, 9.615, 6.895], [6.36, 1.638, 11.0], [1.107, 1.078, 7.654], [8.873, 10.95, 9.195], [3.421, 3.13, 6.607]]}}, "structure_relaxed_by_dft": {"cubic_cell_side_angstrom": 11.138, "positions_angstrom": {"Al": [[5.106, 3.664, 3.906], [0.685, 3.977, 4.388]], "Ge": [[4.132, 11.123, 6.23], [5.839, 9.003, 4.44], [1.902, 6.059, 7.772], [8.991, 5.523, 0.239], [6.723, 5.497, 2.364]], "O": [[9.05, 0.634, 4.559], [5.132, 5.823, 1.649], [3.199, 9.134, 9.586], [8.99, 6.736, 5.826], [4.166, 5.136, 4.123], [6.579, 5.192, 9.174], [6.845, 5.405, 6.511], [7.374, 9.366, 3.625], [6.927, 0.901, 8.908], [11.132, 2.807, 7.742], [2.243, 7.142, 2.817], [1.2, 10.851, 0.977], [0.702, 6.097, 0.693], [8.713, 4.155, 7.976], [3.467, 8.523, 0.993], [10.563, 1.779, 0.684], [0.007, 8.11, 5.602], [2.477, 7.648, 7.342], [5.535, 9.463, 10.914], [4.073, 9.648, 7.158], [2.97, 2.125, 0.224], [7.893, 9.05, 9.755], [10.579, 0.118, 8.246], [7.958, 2.538, 0.603], [0.257, 0.234, 3.288], [3.152, 5.159, 0.265], [6.701, 4.062, 3.297], [9.775, 4.145, 10.695], [5.007, 10.524, 4.827], [0.277, 5.902, 7.049], [7.717, 7.337, 7.94], [1.581, 6.275, 9.465], [4.618, 8.274, 3.393], [2.718, 1.092, 2.619], [9.53, 5.563, 1.881], [9.282, 1.999, 9.513], [6.817, 0.778, 6.169], [4.113, 3.235, 2.414], [3.193, 4.93, 7.554], [8.746, 10.29, 6.821], [7.405, 6.858, 3.177], [10.15, 10.594, 10.661], [1.886, 3.561, 5.558], [6.296, 3.118, 7.577], [10.0, 8.578, 8.422], [4.8, 2.681, 5.263], [7.26, 5.367, 0.616], [9.785, 8.054, 2.829], [5.329, 3.214, 10.526], [7.7, 8.536, 1.173], [1.534, 10.04, 7.723], [9.188, 6.778, 10.204], [10.777, 2.611, 4.337], [2.627, 2.329, 8.55], [10.962, 5.618, 4.528], [4.735, 7.091, 10.173], [1.301, 4.597, 2.851], [5.096, 1.047, 1.28], [2.334, 9.712, 3.095], [8.866, 1.772, 6.994], [7.598, 11.026, 0.014], [4.723, 1.125, 7.483], [0.084, 0.338, 5.849], [1.259, 3.811, 10.328], [1.053, 1.14, 9.94], [6.422, 7.924, 5.71], [2.657, 0.951, 6.146]], "Si": [[7.103, 4.503, 7.844], [7.12, 9.496, 0.029], [2.828, 9.066, 8.009], [10.648, 1.038, 4.466], [2.077, 2.45, 10.083], [6.286, 1.511, 7.529], [1.63, 11.045, 2.526], [8.403, 0.537, 6.027], [10.611, 6.591, 5.805], [7.472, 6.899, 6.398], [9.57, 2.79, 8.03], [0.144, 0.451, 0.023], [8.178, 8.235, 2.723], [1.652, 5.34, 10.767], [9.404, 2.624, 11.069], [4.217, 8.508, 10.693], [8.742, 7.803, 9.063], [3.208, 8.451, 2.589], [3.745, 1.861, 1.629]], "Zr": [[0.034, 6.475, 2.539], [3.191, 5.269, 2.483], [5.281, 5.24, 10.722], [10.783, 9.606, 6.864], [6.359, 1.628, 10.997], [1.101, 1.1, 7.623], [8.869, 10.933, 9.167], [3.434, 3.138, 6.596]]}}, "run_times": ["melt and quench on the learned potential PET-MAD-S 1.6 (with VASP's single points, to correct its pressure), 6 runs (100 to 101 atoms): 6,429 to 18,368 s each on 4 vCPUs (AMD EPYC).", "r²SCAN+rVV10 relaxation in VASP, 6 runs (100 to 101 atoms): 475 to 1,329 s each on 16 vCPUs (AMD EPYC, Intel Xeon).", "r²SCAN response to a field in VASP, 4 runs (100 to 101 atoms): 973 to 3,204 s each on 16 vCPUs (AMD EPYC).", "r²SCAN response to a field in VASP (again, by damped steps, as the Born charges had missed their sum rule), 2 runs (100 to 101 atoms): 1,821 to 2,164 s each on 16 vCPUs (AMD EPYC, Intel Xeon).", "r²SCAN+rVV10 force constants in VASP, 4 runs (100 to 101 atoms): 945 to 1,862 s each on 16 vCPUs (AMD EPYC, Intel Xeon).", "r²SCAN+rVV10 elastic constants in VASP, 6 runs (100 to 101 atoms): 1,563 to 3,244 s each on 16 vCPUs (AMD EPYC, Intel Xeon).", "HSE06 levels in VASP, 4 runs (100 to 101 atoms): 204 to 349 s each on 16 vCPUs (AMD EPYC, Intel Xeon).", "r²SCAN optical spectrum in VASP, 4 runs (100 to 101 atoms): 603 to 1,096 s each on 16 vCPUs (AMD EPYC, Intel Xeon)."]}